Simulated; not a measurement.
{"formula": "YZrTe3", "space_group": "P2_1/m", "property": "relaxed structure and formation energy", "method": {"name": "r²SCAN+rVV10", "program": "dft", "known_error": "On compounds with a large volume per atom in our tests, it missed measured formation enthalpies by 0.06 eV per atom and volumes by 1.7% on average. Its competing phases and elements may have used any of our builds. Put on one zero, their energies agreed within 0.13 meV per atom in nine of ten, but about one magnetic run in fifty ended in another state."}, "notes": ["A learned potential took the relaxation's first steps, and DFT finished it. No distortion of lower symmetry was looked for, except any that an order of spins or orbitals brings, so the crystal may be unstable against one.", "The values with spin–orbit coupling rest on a further run, with no atom moved and the spins started along c. All the others leave it out.", "The hull is built from a list of measured and predicted phases of these elements, in the same method. Most of those were relaxed by a learned potential and then loosely by DFT, which in a few left the potential's cell as it was.", "In our tests the cohesive energies of 22 transition metals missed by 0.4 eV per atom on average, and a compound carries its elements' errors in proportion.", "A label such as Te1 counts that element's sites, in the structure's order.", "The formation energy is relative to hcp Y (ferromagnetic in r²SCAN+rVV10, unlike the real metal; the moments lower that metal by about 40 meV per Y atom), ω-Zr (lower in r²SCAN+rVV10 than its usual form) and trigonal Te.", "Our list of phases has no other structure of this formula, so none was compared.", "r²SCAN+rVV10 can give a metal moments that are too large, or that the real one lacks, and can choose the wrong order."], "caution": "Some of these results are doubtful; see the notes after them.", "values": {"formation_energy_eV_per_atom": -1.287, "energy_above_hull_meV_per_atom": 95, "cohesive_energy_eV_per_atom": 4.85, "band_gap_eV": 0.0, "states_at_fermi_level_per_eV_per_atom": 0.13, "unenhanced_sommerfeld_coefficient_mJ_per_K2_per_mol_of_atoms": 0.3, "density_g_per_cm3": 6.31, "volume_Å3_per_atom": 29.63, "magnetic_order": "antiferromagnetic", "kind_of_order_is_decided_in_this_method": false, "net_moment_μB_per_formula_unit": 0.0, "formation_energy_with_spin_orbit_eV_per_atom": -1.279, "band_gap_with_spin_orbit_eV": 0.0, "states_at_fermi_level_with_spin_orbit_per_eV_per_atom": 0.13, "dimensions_of_bonding": 3, "is_polar": false, "nearest_neighbours_Å": {"Zr–Te": 2.89, "Y–Te": 3.07}, "neighbours": {"Y": "8 Te at 3.07 to 3.37 Å", "Zr": "6 Te (1 at 2.89, 3 at 2.92 and 2 at 2.98 Å) and 2 Zr at 3.60 Å [ZrTe₆ octahedron, angles 79 to 104°]", "Te1": "2 Zr at 2.98 Å and 3 Y (2 at 3.15 and 1 at 3.29 Å)", "Te2": "3 Zr at 2.92 Å and 2 Y at 3.37 Å", "Te3": "1 Zr at 2.89 Å and 3 Y (2 at 3.07 and 1 at 3.19 Å)"}, "lowest_mixture_of_other_formulas": [{"formula": "Y2Te3", "space_group": "Fddd", "share_of_atoms": 0.5, "formation_energy_eV_per_atom": -1.685, "structure_is_from": "the Materials Project"}, {"formula": "Zr5Te8", "space_group": "C2/m", "share_of_atoms": 0.433, "formation_energy_eV_per_atom": -1.08, "structure_is_by_analogy": true}, {"formula": "ZrTe", "space_group": "P-6m2", "share_of_atoms": 0.067, "formation_energy_eV_per_atom": -1.074, "structure_is_from": "the Materials Project"}], "energy_above_that_mixture_meV_per_atom": 95}, "structure": {"cell": {"a": 8.353, "b": 4.148, "c": 8.667, "beta": 99.33}, "sites": [["Y", "2e", 0.1091, 0.25, 0.2836], ["Zr", "2e", 0.6285, 0.25, 0.1379], ["Te", "2e", 0.128, 0.25, 0.9076], ["Te", "2e", 0.5975, 0.25, 0.7971], ["Te", "2e", 0.7996, 0.25, 0.4557]], "relaxed_in": "r²SCAN+rVV10", "before_relaxation": {"source": "a calculated one from the Alexandria database", "space_group": "P2_1/m", "cell": {"a": 8.423, "b": 4.116, "c": 8.75, "beta": 98.82}, "sites": [["Y", "2e", 0.1058, 0.25, 0.284], ["Zr", "2e", 0.6297, 0.25, 0.1401], ["Te", "2e", 0.1275, 0.25, 0.9094], ["Te", "2e", 0.6001, 0.25, 0.8009], ["Te", "2e", 0.7975, 0.25, 0.4547]]}}, "notes_on_the_results": {"notes": ["The states at the Fermi level are averaged over about 0.1 eV. Its bands overlap so little that this average may be what gives it most of them, so they and the Sommerfeld coefficient are only rough.", "Through its 8 Te, Y shares faces with 2 Y and 1 Zr, edges with 4 Y and 3 Zr, and corners with 6 Zr. Through its 6 Te, Zr shares a face with 1 Y, edges with 3 Y and 4 Zr, and corners with 6 Y.", "The magnetic order is undecided, since the lowest states are too close to rank with confidence.", "In its magnetic order, a distortion strains the crystal by up to 0.4% and shifts atoms by up to 0.10 Å, which is averaged out in the structure that is given. Before that averaging, half of Zr has 6 Te at 2.86 to 3.00 Å and half has 6 Te at 2.92 to 2.99 Å.", "It has no gap, as the valence and conduction bands overlap, by at least 0.09 eV.", "With spin–orbit coupling it has no gap, as the valence and conduction bands overlap by at least 0.12 eV. Without it there is none, as they overlap by at least 0.09 eV. The two overlaps come from different k-points, so a change in them needn't all be the coupling's.", "Its bands, in r²SCAN+rVV10, touch or overlap only slightly, and that functional can close a real gap."]}, "run_times": {"relaxation_and_ground_state": ["The learned potential PET-MAD, first guess at the structure, which DFT may not use (10 atoms): 15 s on 4 vCPUs (Intel Xeon).", "r²SCAN+rVV10 single point, 2 runs (10 atoms): 11 s (120 k-points, light settings) and 29 s (36 k-points, spin-polarised) on 4 vCPUs.", "r²SCAN+rVV10 single point, 14 runs (spin-polarised): from 16 s (10 atoms, 120 k-points, light settings) to 3.1 min (40 atoms, 72 k-points) on 16 vCPUs, summing to 14 min.", "r²SCAN+rVV10 relaxation, 2 runs (spin-polarised): 44 s (10 atoms, 140 k-points, 6 steps) and 2.6 min (40 atoms, 36 k-points, 8 steps) on 16 vCPUs (Intel Xeon).", "r²SCAN+rVV10 single point, 4 runs (spin-polarised, light settings): from 1.8 min (10 atoms, 120 k-points) to 4.4 min (20 atoms, 70 k-points) on 16 vCPUs (Intel Xeon), summing to 11 min.", "r²SCAN+rVV10 single point with band energies, 3 runs (40 atoms, 72 k-points, spin-polarised): from 4.5 min (bands at 30 k-points) to 10 min (bands at 128 k-points) on 16 vCPUs (Intel Xeon), summing to 23 min.", "r²SCAN+rVV10 single point with density of states (40 atoms, 24 k-points, 192-point k-mesh for the density of states, spin-polarised): 3.8 min on 16 vCPUs (Intel Xeon).", "r²SCAN+rVV10+SOC single point with density of states (40 atoms, 24 k-points, 192-point k-mesh for the density of states): 8.4 min on 16 vCPUs (AMD EPYC).", "r²SCAN+rVV10+SOC single point with band energies (40 atoms, 24 k-points, bands at 11 k-points): 8.7 min on 16 vCPUs (Intel Xeon).", "Together these used 19 vCPU-hours."]}}